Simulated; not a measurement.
{"formula": "FeRh3Ir4", "space_group": "C2/m", "property": "magnetic ground state among collinear orders", "method": {"name": "r²SCAN", "program": "dft", "known_error": "On metals of V to Ni other than oxides and halides in our tests, it told rightly whether a magnet has a net moment or is an antiferromagnet in 82 of 96, made strong magnets' net moments 14% too large on average, and gave moments to 13 of 22 that have no magnetic order. Its competing phases and elements may have used any of our builds. Put on one zero, their energies agreed within 0.13 meV per atom in nine of ten, but about one magnetic run in fifty ended in another state."}, "notes": ["The moments are spins alone, and a site's is that within a sphere whose radius is about 0.4 of its atom's shortest bond.", "A label such as Rh2 counts that element's sites, in the structure's order.", "The values with spin–orbit coupling rest on a further run, with no atom moved and the spins started along c. All the others leave it out.", "r²SCAN puts the magnetic metals Cr, Fe and Co too low in energy beside many of their compounds, so one that has been made can seem unstable, most of all where that element is among its competing phases.", "Plain r²SCAN's moments in the antiferromagnetic metals that we tested were about right where the measured ones are large, but 1 to 2 μB too high where those are about 2 μB or less. Plain r²SCAN also gives moments, small or large, to many metals that have no magnetic order."], "caution": "Some of these results are doubtful; see the notes after them.", "values": {"magnetic_order": "antiferromagnetic", "kind_of_order_is_decided_in_this_method": true, "net_moment_μB_per_formula_unit": 0.0, "site_moments_μB": {"Fe": [3.29, -3.29], "Rh2": [0.04, -0.04], "Ir2": [0.12, -0.12]}, "with_spin_orbit": {"sizes_of_spin_moments_μB": {"Fe": 3.27}}, "without_it_on_the_same_k_points": {"sizes_of_spin_moments_μB": {"Fe": 3.28}}, "list_of_orders": [{"order": "the ground state's order (spins opposed in none of the Fe–Fe pairs at 2.71 Å, all at 4.68 Å and none at 9.15 Å)", "energy_meV_per_magnetic_atom": -59}, {"order": "spins opposed in none of the Fe–Fe pairs at 2.71 Å, all at 4.68 Å and all at 9.15 Å", "energy_meV_per_magnetic_atom": -58}, {"order": "spins opposed in all of the Fe–Fe pairs at 2.71 Å, none at 4.68 Å and half at 9.15 Å", "energy_meV_per_magnetic_atom": -27}, {"order": "spins opposed in none of the Fe–Fe pairs at 2.71 Å, none at 4.68 Å and all at 9.15 Å", "energy_meV_per_magnetic_atom": -11.1}, {"order": "parallel spins", "energy_meV_per_magnetic_atom": 0}]}, "structure": {"cell": {"a": 18.11, "b": 2.704, "c": 4.673, "beta": 104.55}, "sites": [["Fe", "2a", 0, 0, 0], ["Rh", "2d", 0, 0.5, 0.5], ["Rh", "4i", 0.2489, 0, 0.2496], ["Ir", "4i", 0.1246, 0, 0.4617], ["Ir", "4i", 0.3772, 0, 0.04]], "relaxed_in": "r²SCAN", "starting_structure": "a calculated one from the Alexandria database"}, "ground_state": {"method": "r²SCAN", "program": "dft", "energy_above_hull_meV_per_atom": 26}, "notes_on_the_results": {"notes": ["By their coarse meshes of k-points, the list's energies can be several meV off.", "Spins are parallel out to 2.70 Å, and opposed in all of the Fe–Fe pairs at 4.67 Å and in 2/3 at 5.40 Å. The spins form alternating (001) layers, 4.5 Å apart.", "This is the lowest state found from ten collinear starts. The list's distances and energies, per Fe, are from rougher runs with fewer k-points, on the structure relaxed from parallel spins. With the two compared states relaxed and with the full k-points, this state lies 59 meV per Fe below parallel spins. The list leaves out further states, from −3.8 up."]}}